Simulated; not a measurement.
{"formula": "Y5FeAu2", "space_group": "Pbam", "property": "altermagnetism and spin splitting", "method": {"name": "r²SCAN", "program": "dft", "known_error": "Its classing of a given order agreed with a second analysis for all 137 antiferromagnets in our tests, so it is as sure as the calculated order and structure."}, "notes": ["The values leave out spin–orbit coupling.", "The remaining notes are on the crystal's structure and ground state.", "r²SCAN puts the magnetic metals Cr, Fe and Co too low in energy beside many of their compounds, so one that has been made can seem unstable, most of all where that element is among its competing phases.", "r²SCAN can give a metal moments that are too large, or that the real one lacks, and can choose the wrong order."], "values": {"is_altermagnet": false, "largest_spin_moment_within_a_sphere_μB": 1.29, "best_other_order_less_best_altermagnet_meV_per_magnetic_atom": -3.1}, "structure": {"cell": {"a": 8.57, "b": 11.806, "c": 4.017}, "sites": [["Y", "2a", 0, 0, 0], ["Y", "4g", 0.1553, 0.3106, 0], ["Y", "4h", 0.1777, 0.5849, 0.5], ["Fe", "2c", 0, 0.5, 0], ["Au", "4h", 0.0554, 0.8253, 0.5]], "relaxed_in": "r²SCAN", "starting_structure": "a guess, made by putting other elements into a known structure and scaling its cell"}, "ground_state": {"method": "r²SCAN", "program": "dft", "energy_above_hull_meV_per_atom": 141, "magnetic_order": "antiferromagnetic"}, "notes_on_the_results": {"notes": ["In the calculated order, spins are parallel out to 4.02 Å, and opposed in half of the Fe–Fe pairs at 7.29 Å and in none at 8.03 Å. The real crystal's pattern can be another.", "It isn't an altermagnet, since a translation takes one spin's atoms to the other's, which makes the two spins' bands the same at every k-point. Of the orders that were searched, the best altermagnet lies within 4 meV per Fe of it, which is too close to rank. The two oppose about the same shares of the near pairs of spins, so a list of orders by those shares may show them as one."]}}